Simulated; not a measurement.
{"formula": "Ba2CuO2F2", "space_group": "I4/mmm", "property": "band gap", "method": {"name": "HSE06, without phonons or spin–orbit coupling", "program": "dft", "known_error": "In our tests on nine magnetic oxides of copper, HSE06's gap was always wider than the measured one, by 1.4 eV on average."}, "notes": ["Whether the gap is direct is judged in the zone of the magnetic cell, which is twice as large as the crystal's primitive cell and folds its bands.", "The remaining notes are on the crystal's structure and ground state.", "Without a U, r²SCAN can turn an insulating oxide or halide with moments into a metal.", "r²SCAN can give a metal moments that are too large, or that the real one lacks, and can choose the wrong order."], "values": {"band_gap_eV": 1.92, "gap_type": "indirect", "least_direct_gap_eV": 2.92, "sizes_of_the_largest_moments_within_atomic_spheres_μB": {"Cu": 0.64}}, "structure": {"cell": {"a": 4.073, "c": 14.178}, "sites": [["Ba", "4e", 0, 0, 0.3668], ["Cu", "2a", 0, 0, 0], ["O", "4c", 0, 0.5, 0], ["F", "4d", 0, 0.5, 0.25]], "relaxed_in": "r²SCAN", "starting_structure": "a calculated one from the Alexandria database"}, "ground_state": {"method": "r²SCAN", "program": "dft", "energy_above_hull_meV_per_atom": 79, "band_gap_eV": 0.0, "magnetic_order": "antiferromagnetic"}, "notes_on_the_results": {"notes": ["The structure was relaxed as a metal's, since r²SCAN leaves it no gap."]}, "run_times": {"this_property": ["HSE06 single point with band energies, 2 runs (14 atoms, 90 k-points, spin-polarised): 44 s (bands at 6 k-points) and 46 s (bands at 4 k-points) on 16 vCPUs (AMD EPYC)."]}}